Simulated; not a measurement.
{"formula": "TiP2Se6", "space_group": "R3", "property": "lattice thermal conductivity", "of": {"temperature_K": 300}, "method": {"name": "the phonons' Boltzmann equation with three-phonon, four-phonon and isotope scattering, and wave-like tunnelling between branches, on forces from r²SCAN+rVV10", "program": "The DFT code, phono3py 4.13 and FourPhonon 1.3, with our own scripts for the force constants", "known_error": "In our test of r²SCAN+rVV10 near 300 K on 14 crystals of layers or chains, and none of molecules, it was typically a factor of 1.4 from the measured value, and mostly too high."}, "notes": ["The crystal is taken as perfectly ordered, and any mixing of its elements on one kind of site, as in a solid solution, would usually lower the conductivity, and greatly if their masses differ widely.", "The conductivity is a mean over directions, for the perfect lattice as it is at 0 K, whether or not that survives to this temperature.", "The force constants were fitted to the forces in 158 randomly displaced supercells, with Born charges found by perturbation theory with r²SCAN.", "Across weak bonds the value is the least sure: in three layered crystals, other random supercells moved it by 11 to 24%, and the ratio of the best direction to the worst by up to 37%.", "The strongest bonds set the cubic forces' share, which says little of a loosely held atom.", "The carriers' medians are weighted by the heat that each mode carries, and that of the free path needn't be the product of the other two. These medians follow whichever modes still carry the heat, so more scattering can raise them.", "The carriers' speed along a direction is only its part that way, and the figures that name no direction are of the mean.", "Branches are counted from the lowest at each wavevector.", "The phonons' mesh has 1,089 wavevectors, and a listed mode's share of the heat is that of all its equivalent wavevectors together. The modes nearest Γ also stand for the longer waves that the mesh misses, so their shares, and those of the lowest frequencies, depend on the mesh.", "Tunnelling between branches is in the conductivity, and is left out of the shares of the heat and of the medians.", "The grains' walls are taken to scatter every phonon. The values by axis within one grain include tunnelling.", "An element's sites are numbered in the order in which the structure lists them.", "Wavevectors q are in the reciprocal axes of the conventional cell.", "The remaining notes are on the crystal's structure and ground state.", "The gap in r²SCAN+rVV10 is typically 20 to 30% too narrow, by our tests."], "structure": {"cell": {"a": 6.348, "c": 19.896}, "sites": [["Ti", "3a", 0, 0, 0], ["P", "3a", 0, 0, 0.2775], ["P", "3a", 0, 0, 0.3873], ["Se", "9b", 0.0178, 0.3722, 0.7506], ["Se", "9b", 0.0202, 0.6453, 0.5817]], "relaxed_in": "r²SCAN+rVV10", "starting_structure": "a calculated one from the Alexandria database"}, "values": {"conductivity_W_per_m_K": 3.9, "conductivity_by_axis_W_per_m_K": {"a": 5.2, "b": 5.2, "c": 1.1}, "isotopically_pure_conductivity_W_per_m_K": 3.9, "conductivity_in_100_nm_grains_W_per_m_K": 2.4, "conductivity_by_axis_within_one_100_nm_grain_W_per_m_K": {"a": 3.2, "b": 3.2, "c": 0.61}, "frequency_below_which_heat_is_carried_in_100_nm_grains_cm-1": {"50%": 43, "90%": 111}, "percent_of_heat_by_the_lowest_three_branches_in_100_nm_grains": 80, "lattice_thermal_diffusivity_mm2_per_s": 2.6, "isochoric_heat_capacity_MJ_per_m3_K": 1.46, "heat_carriers": {"median_free_path_nm": 47, "median_speed_km_per_s": 2.0, "median_lifetime_ps": 25, "percent_of_heat_capacity_that_carries_half_the_heat": 1.2}, "heat_carriers_along_the_best_direction": {"median_speed_km_per_s": 1.7, "median_lifetime_ps": 21, "percent_of_heat_capacity_that_carries_half_the_heat": 0.86}, "heat_carriers_along_the_worst_direction": {"median_speed_km_per_s": 1.3, "median_lifetime_ps": 44, "percent_of_heat_capacity_that_carries_half_the_heat": 0.19}, "frequency_below_which_heat_is_carried_cm-1": {"50%": 36, "90%": 87}, "percent_of_heat_by_frequency_cm-1": {"0 to 20": 12, "20 to 40": 45, "40 to 60": 26, "60 to 80": 7, "80 to 100": 3, "100 to 120": 4, "over 120": 4}, "percent_of_heat_by_branch": {"1": 19, "2": 30, "3": 39, "4": 1, "5": 1, "6": 1, "7 to 27": 10}, "modes_that_carry_the_most_heat": [{"branch": 3, "at": "q = (1/11, 0, 0)", "equivalent_wavevectors": 6, "frequency_cm-1": 21, "speed_km_per_s": 3.8, "lifetime_ps": 110, "percent_of_heat": 7.5}, {"branch": 3, "at": "q = (1/11, 0, 1/3)", "equivalent_wavevectors": 6, "frequency_cm-1": 23, "speed_km_per_s": 3.5, "lifetime_ps": 74, "percent_of_heat": 3.7}, {"branch": 3, "at": "q = (0, 1/11, 1/3)", "equivalent_wavevectors": 6, "frequency_cm-1": 23, "speed_km_per_s": 3.5, "lifetime_ps": 68, "percent_of_heat": 3.5}, {"branch": 2, "at": "q = (1/11, 0, 0)", "equivalent_wavevectors": 6, "frequency_cm-1": 13, "speed_km_per_s": 2.2, "lifetime_ps": 100, "percent_of_heat": 2.2}, {"branch": 3, "at": "q = (1/11, 1/11, 0)", "equivalent_wavevectors": 6, "frequency_cm-1": 35, "speed_km_per_s": 3.4, "lifetime_ps": 41, "percent_of_heat": 1.7}, {"branch": 3, "at": "q = (1/11, 1/11, 1/3)", "equivalent_wavevectors": 6, "frequency_cm-1": 36, "speed_km_per_s": 3.2, "lifetime_ps": 41, "percent_of_heat": 1.5}, {"branch": 2, "at": "q = (0, 1/11, 1/3)", "equivalent_wavevectors": 6, "frequency_cm-1": 16, "speed_km_per_s": 2.0, "lifetime_ps": 75, "percent_of_heat": 1.3}, {"branch": 3, "at": "q = (2/11, 0, 0)", "equivalent_wavevectors": 6, "frequency_cm-1": 41, "speed_km_per_s": 3.4, "lifetime_ps": 33, "percent_of_heat": 1.3}], "heat_capacity_weighted_anharmonic_linewidth_percent_of_frequency": 1.0, "cubic_forces_at_classical_thermal_displacements_percent_of_harmonic": 17, "four_phonon_percent_of_heat_carrying_phonons_scattering": 6, "tunnelling_percent_of_conductivity": 1}, "ground_state": {"method": "r²SCAN+rVV10", "program": "dft", "energy_above_hull_meV_per_atom": 0, "magnetic_order": "none"}, "notes_on_the_results": {"notes": ["The conductivity would be 7% higher without four-phonon scattering, and 3% lower in the relaxation-time approximation.", "Our own correction for the longest sound waves, which phono3py's mesh samples poorly, gives 10% of the conductivity.", "By the fitted force constants, the lowest optical mode at Γ is 68 cm⁻¹, with 98% of its kinetic energy on Se (49% on Se1 and 49% on Se2); and the lowest mode of the waves that double the cell, at q = (0, 0, 3/2), is 22 cm⁻¹, moving the atoms mostly perpendicular to c, with 80% of its kinetic energy on Se (40% on Se1 and 40% on Se2) and 11% on P. Under 40 cm⁻¹ the fit can be off by tens of cm⁻¹, and can hide a weak instability. A mode can be low because its atoms are heavy, so these shares needn't show which atom is held most loosely.", "A separate calculation of its harmonic spectrum, by frozen waves, found no imaginary mode at its own wavevectors."]}, "run_times": {"this_property": ["Drawing of randomly displaced supercells: 2 s on 4 vCPUs (AMD EPYC).", "r²SCAN+rVV10 single point, 156 runs: from 8 s (27 atoms, 12 k-points) to 29 s (45 atoms, 18 k-points) on 16 vCPUs (AMD EPYC), summing to 36 min.", "r²SCAN+rVV10 single point, 6 runs (27 atoms, 9 k-points): 20 to 25 s each on 4 vCPUs (AMD EPYC), summing to 2.2 min.", "r²SCAN DFPT permittivity and Born charges with their ground state (9 atoms, 100 k-points, further k-points of its own for the field's response): 24 s on 16 vCPUs (AMD EPYC).", "phono3py and FourPhonon, phonon Boltzmann transport with three-phonon scattering and randomly sampled four-phonon processes, after a fit of force constants to given forces (9 atoms, 1,089 three-phonon q-points): 4.1 min on 16 vCPUs (AMD EPYC).", "Together these used 11 vCPU-hours."]}}